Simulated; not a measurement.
{"material": "amorphous SiO₂/largely crystalline HfO₂ with an oxide layer of 75% Ce and 25% Ga", "family": "dipole layers between amorphous silica and largely crystalline hafnia", "design": {"dopant": "Ce", "codopant": "Ga", "share": 25}, "added_cations_1e14_per_cm2": {"Ce": 5.44, "Ga": 1.81}, "method": "Learned potentials made this structure. NEP89 quenched the two films, and PET-MAD relaxed them, and then, with every mass set to 25 u, melted the middle of the stack at 5000 K, held it at 3200 K for 4.5 ps, cooled it to 1400 K in 9 ps and then to 100 K, and relaxed it. r²SCAN at 500 eV (PAW, Γ point, dipole correction) then relaxed it for up to 12 steps, towards 0.12 eV/Å. Atoms tagged 0 stayed where the potentials put them, and those tagged 2 moved as one body. The undoped stacks' and crystalline oxides' values were calculated beforehand in the DFT code, with the same PAW files. A threshold shift is the vacuum step of a blank, which is the same stack with a layer of HfO₂, less this stack's.", "check_against_measurements": "This method missed its check: for six elements, differences between mean shifts were 0.32 V off, where 0.25 was allowed and predicting no change gives 0.44. That supports a large change's direction, and not its size. The other quantities are unchecked. No measured shift was compared for Ce. No measured shift was compared for Ga.", "limits": "There is no silicon channel, gate metal or fixed charge, and the layer was put at the interface by hand. The potentials have no explicit long-range electrostatics. PET-MAD's energies favour large dipoles more than r²SCAN's do, so it probably exaggerates differences between layers. The slab's free faces can set its gap. The melt's height is fixed by an assumed volume for each oxide, which the added thickness mostly repeats.", "note": "This is one small glass. Its step scatters from glass to glass by 0.6 to 1.2 V, depending on the layer, so only the mean of many is a prediction. A state's shares are as the DFT code divides it among the atoms, and another division would give other shares.", "zero_of_the_shifts": "The blank only adds HfO₂ to HfO₂, which should shift nothing, yet its vacuum step lies 0.26 ± 0.05 V from that of the stack with no layer, for an unknown cause. So the zero of these shifts is unsure by about that much, and those from the blank were mostly more negative than the measured ones.", "threshold_shift_of_all_cells_V": {"mean": -0.463, "standard_error": 0.065, "cells": 123, "mean_from_the_stack_with_no_layer": -0.201}, "r2SCAN": {"vacuum_step_hafnia_less_silica_eV": -1.339, "slab_gap_eV": 1.865, "highest_filled_state_shares": {"Si": 0.0, "O": 0.93, "Hf": 0.05, "Ce": 0.02, "Ga": 0.0}, "lowest_empty_state_shares": {"Si": 0.0, "O": 0.04, "Hf": 0.0, "Ce": 0.96, "Ga": 0.0}, "threshold_shift_V": -0.444, "largest_force_left_eV_per_angstrom": 0.085, "dopants": {"Ce": {"effective_coordination_number": 5.82, "oxygen_bond_angstrom": 2.267, "share_of_its_oxygens_on_Si": 0.12, "share_of_its_oxygens_on_Hf": 0.85}, "Ga": {"effective_coordination_number": 3.93, "oxygen_bond_angstrom": 1.818, "share_of_its_oxygens_on_Si": 0.62, "share_of_its_oxygens_on_Hf": 0.62}}, "Si_O_Si_bridges": 42, "oxygens_on_one_Si": 12, "O_O_bonds": 0}, "structure_from_the_learned_potentials": {"cell_angstrom": [10.5, 10.5, 29.0], "elements": "Si Si Si O O Si O Si O O O O O Si O Si O Si O O O Si O O Si O O O O O Si Si Si O Si Si O Si O O O O Si O Si O O O O O Si Si O O O Si Si O O O Si O O Si O O O O O O O O O O Hf O Hf Hf Hf O O Hf O O O O O O Hf Hf O Hf Hf O O Hf Hf O O Hf Hf Hf O O O Hf O Hf O Hf Hf O O O O O Hf O O Hf O O O O O O O O O O Hf O O O O O Hf O O Hf O O O Hf O O O Ce O Ga Ga O Ce Ce O Ce O Ce O O O O O O O Ce O", "tags": "01111111100001010101110111110010001100111110011111000000000100001001011121112222112112211221212212122121211122121112112211112121121122212122222111111111111111111111111", "positions_angstrom": [[6.223, 4.49, 6.388], [6.527, 4.676, 9.357], [8.373, 2.639, 10.301], [4.381, 3.402, 11.605], [0.662, 6.236, 15.582], [1.329, 6.008, 10.173], [1.076, 4.952, 9.008], [2.404, 8.828, 12.832], [2.479, 2.245, 14.77], [4.187, 0.811, 5.737], [7.568, 8.087, 5.839], [6.368, 3.982, 7.916], [7.666, 4.291, 5.64], [5.225, 7.61, 12.382], [9.73, 7.758, 7.32], [4.528, 1.802, 11.663], [4.166, 2.169, 7.932], [7.924, 10.001, 14.844], [9.373, 4.705, 7.574], [8.451, 1.899, 11.742], [3.34, 1.235, 12.565], [3.099, 0.886, 14.123], [4.89, 8.663, 6.192], [1.689, 5.216, 11.553], [7.359, 0.704, 12.058], [7.005, 3.51, 10.36], [5.219, 5.665, 9.576], [7.158, 10.367, 10.685], [3.679, 10.112, 8.031], [10.27, 10.38, 7.048], [7.494, 0.155, 9.122], [9.988, 9.17, 8.062], [6.169, 7.696, 6.648], [6.127, 0.39, 8.213], [6.269, 6.985, 9.625], [1.22, 2.848, 15.596], [9.416, 6.224, 5.291], [9.2, 7.764, 5.785], [9.695, 3.5, 9.975], [1.595, 3.723, 16.917], [4.718, 6.078, 12.43], [2.501, 7.14, 9.843], [1.366, 8.335, 10.091], [8.571, 9.499, 8.739], [10.389, 3.931, 8.587], [1.644, 9.231, 11.405], [8.287, 1.574, 9.084], [5.976, 7.854, 10.93], [6.211, 7.87, 13.617], [7.96, 10.336, 13.26], [9.216, 4.729, 5.944], [3.746, 9.859, 6.411], [6.428, 7.874, 8.272], [5.076, 3.48, 5.782], [2.205, 9.547, 5.87], [0.645, 10.102, 5.715], [0.906, 2.618, 6.045], [0.977, 9.071, 8.682], [0.717, 1.18, 5.243], [3.963, 8.641, 12.44], [3.995, 2.358, 6.311], [5.842, 6.102, 6.35], [2.51, 2.918, 5.919], [4.596, 0.791, 8.694], [4.423, 1.023, 10.25], [0.59, 2.769, 7.665], [10.373, 3.712, 5.368], [1.794, 7.471, 13.478], [10.183, 8.895, 5.019], [2.913, 0.608, 18.256], [5.927, 1.372, 12.364], [7.561, 5.949, 9.571], [9.812, 4.551, 22.158], [4.947, 3.12, 16.63], [0.886, 5.582, 13.674], [1.12, 5.865, 20.339], [1.063, 0.416, 22.451], [6.312, 8.324, 23.548], [2.808, 3.078, 23.551], [6.312, 9.798, 22.159], [4.551, 5.914, 20.218], [9.931, 2.0, 19.928], [6.312, 1.826, 21.966], [1.03, 0.657, 20.314], [6.404, 6.037, 18.158], [4.56, 1.781, 23.924], [1.062, 1.786, 23.924], [4.621, 0.563, 20.306], [6.253, 1.889, 19.767], [9.812, 3.08, 23.551], [2.813, 9.801, 22.165], [9.635, 7.479, 19.87], [6.309, 3.076, 23.55], [0.196, 7.179, 10.416], [1.062, 7.034, 23.924], [9.815, 8.328, 23.552], [4.569, 9.749, 18.598], [2.812, 1.828, 21.965], [4.476, 5.806, 16.183], [4.562, 0.414, 22.45], [4.56, 5.662, 22.444], [6.001, 1.368, 15.995], [6.315, 7.074, 21.961], [6.006, 8.508, 18.007], [8.058, 1.781, 23.922], [9.789, 7.495, 16.444], [6.802, 3.554, 18.865], [2.843, 1.773, 19.879], [8.063, 7.031, 23.917], [1.061, 5.667, 22.448], [6.349, 7.389, 19.782], [1.058, 4.228, 23.977], [9.601, 8.624, 18.098], [1.394, 3.12, 19.747], [4.547, 8.449, 20.144], [4.56, 4.222, 23.972], [0.961, 4.708, 18.609], [1.0, 8.701, 16.355], [9.818, 1.83, 21.967], [2.813, 8.326, 23.55], [5.911, 0.866, 18.016], [6.497, 5.405, 14.508], [7.959, 8.475, 20.171], [8.063, 1.186, 20.319], [8.06, 4.224, 23.973], [8.116, 5.916, 20.144], [9.814, 9.801, 22.164], [4.442, 0.785, 14.988], [0.446, 1.499, 16.026], [6.311, 4.548, 22.158], [2.785, 7.248, 19.844], [8.178, 0.909, 15.66], [4.563, 7.029, 23.917], [2.811, 7.078, 21.964], [9.822, 7.08, 21.965], [4.379, 3.04, 19.685], [8.061, 5.663, 22.446], [2.979, 8.498, 18.134], [2.809, 4.55, 22.162], [8.062, 0.412, 22.451], [4.564, 9.471, 23.975], [8.06, 9.473, 23.976], [1.064, 9.476, 23.981], [8.165, 4.933, 18.164], [9.764, 0.938, 18.278], [8.565, 3.473, 16.664], [9.988, 6.139, 18.196], [8.364, 4.36, 14.581], [2.247, 10.005, 13.973], [3.454, 4.884, 12.043], [9.324, 1.804, 16.742], [6.454, 9.809, 15.486], [4.707, 4.649, 18.271], [6.195, 7.504, 15.75], [1.031, 8.404, 19.879], [0.979, 9.874, 18.164], [9.453, 5.545, 13.259], [4.813, 4.161, 14.693], [8.258, 6.099, 16.304], [6.587, 2.806, 14.633], [0.294, 3.75, 14.583], [2.636, 5.913, 18.242], [9.609, 3.751, 19.057], [2.814, 4.777, 13.839], [4.239, 8.381, 15.634], [2.673, 7.264, 16.102], [8.764, 8.685, 15.194]]}, "structure_after_r2SCAN": {"cell_angstrom": [10.5, 10.5, 29.0], "elements": "Si Si Si O O Si O Si O O O O O Si O Si O Si O O O Si O O Si O O O O O Si Si Si O Si Si O Si O O O O Si O Si O O O O O Si Si O O O Si Si O O O Si O O Si O O O O O O O O O O Hf O Hf Hf Hf O O Hf O O O O O O Hf Hf O Hf Hf O O Hf Hf O O Hf Hf Hf O O O Hf O Hf O Hf Hf O O O O O Hf O O Hf O O O O O O O O O O Hf O O O O O Hf O O Hf O O O Hf O O O Ce O Ga Ga O Ce Ce O Ce O Ce O O O O O O O Ce O", "tags": "01111111100001010101110111110010001100111110011111000000000100001001011121112222112112211221212212122121211122121112112211112121121122212122222111111111111111111111111", "positions_angstrom": [[6.223, 4.49, 6.388], [6.535, 4.684, 9.351], [8.358, 2.631, 10.32], [4.299, 3.276, 11.986], [0.494, 5.962, 15.403], [1.384, 5.964, 10.131], [1.103, 4.93, 8.96], [2.333, 8.706, 12.808], [2.441, 2.166, 14.527], [4.187, 0.811, 5.737], [7.568, 8.087, 5.839], [6.368, 3.982, 7.916], [7.666, 4.291, 5.64], [5.189, 7.53, 12.327], [9.73, 7.758, 7.32], [4.52, 1.698, 11.73], [4.166, 2.169, 7.932], [7.8, 9.725, 14.828], [9.373, 4.705, 7.574], [8.421, 1.882, 11.771], [3.341, 0.93, 12.478], [3.014, 0.7, 14.041], [4.89, 8.663, 6.192], [1.693, 5.103, 11.489], [7.365, 0.643, 12.082], [6.991, 3.514, 10.375], [5.217, 5.659, 9.521], [7.166, 10.347, 10.69], [3.679, 10.112, 8.031], [10.27, 10.38, 7.048], [7.488, 0.148, 9.126], [9.988, 9.17, 8.062], [6.169, 7.696, 6.648], [6.127, 0.39, 8.213], [6.25, 6.98, 9.614], [1.069, 2.688, 15.252], [9.416, 6.224, 5.291], [9.2, 7.764, 5.785], [9.68, 3.501, 9.976], [1.35, 3.503, 16.633], [4.698, 6.012, 12.232], [2.526, 7.111, 9.798], [1.378, 8.291, 10.06], [8.571, 9.499, 8.739], [10.389, 3.931, 8.587], [1.667, 9.188, 11.36], [8.277, 1.57, 9.107], [5.916, 7.884, 10.886], [6.239, 7.656, 13.534], [7.932, 10.241, 13.285], [9.216, 4.729, 5.944], [3.746, 9.859, 6.411], [6.428, 7.874, 8.272], [5.076, 3.48, 5.782], [2.205, 9.547, 5.87], [0.645, 10.102, 5.715], [0.906, 2.618, 6.045], [0.977, 9.071, 8.682], [0.717, 1.18, 5.243], [3.916, 8.533, 12.502], [3.995, 2.358, 6.311], [5.842, 6.102, 6.35], [2.51, 2.918, 5.919], [4.596, 0.791, 8.694], [4.472, 1.107, 10.238], [0.59, 2.769, 7.665], [10.373, 3.712, 5.368], [1.63, 7.35, 13.329], [10.183, 8.895, 5.019], [2.947, 0.133, 18.212], [5.93, 1.296, 12.418], [7.557, 5.958, 9.596], [9.834, 4.084, 22.098], [4.725, 2.684, 16.666], [0.686, 5.497, 13.469], [1.102, 5.393, 20.259], [1.085, -0.051, 22.391], [6.334, 7.858, 23.488], [2.83, 2.611, 23.49], [6.334, 9.331, 22.099], [4.542, 5.448, 20.181], [9.957, 1.553, 19.836], [6.333, 1.359, 21.905], [1.057, 0.221, 20.255], [6.41, 5.556, 18.175], [4.582, 1.314, 23.863], [1.084, 1.319, 23.863], [4.646, 0.078, 20.262], [6.272, 1.419, 19.707], [9.833, 2.613, 23.49], [2.835, 9.334, 22.105], [9.652, 7.019, 19.82], [6.33, 2.61, 23.49], [0.233, 7.112, 10.401], [1.084, 6.567, 23.864], [9.837, 7.862, 23.492], [4.563, 9.252, 18.564], [2.834, 1.362, 21.905], [4.478, 5.359, 16.212], [4.583, -0.052, 22.39], [4.581, 5.196, 22.384], [5.909, 1.003, 16.038], [6.337, 6.608, 21.901], [5.991, 8.034, 17.917], [8.079, 1.315, 23.862], [9.702, 7.192, 16.383], [6.834, 3.016, 18.675], [2.886, 1.31, 19.829], [8.084, 6.565, 23.857], [1.083, 5.201, 22.388], [6.366, 6.931, 19.744], [1.08, 3.762, 23.917], [9.606, 8.247, 18.092], [1.484, 2.646, 19.465], [4.559, 7.977, 20.113], [4.582, 3.756, 23.911], [0.913, 4.277, 18.486], [0.989, 8.26, 16.331], [9.84, 1.364, 21.907], [2.834, 7.86, 23.49], [5.864, 0.389, 17.995], [6.337, 5.065, 14.387], [7.969, 8.012, 20.116], [8.116, 0.721, 20.201], [8.082, 3.757, 23.913], [8.134, 5.46, 20.108], [9.836, 9.334, 22.104], [4.318, 0.612, 14.954], [0.304, 1.302, 15.512], [6.333, 4.081, 22.098], [2.783, 6.766, 19.787], [8.057, 0.536, 15.8], [4.585, 6.563, 23.857], [2.832, 6.611, 21.903], [9.844, 6.613, 21.904], [4.45, 2.568, 19.712], [8.082, 5.196, 22.386], [2.992, 7.996, 18.078], [2.83, 4.084, 22.102], [8.083, -0.054, 22.39], [4.586, 9.004, 23.915], [8.082, 9.006, 23.916], [1.086, 9.01, 23.92], [8.16, 4.495, 18.114], [9.989, 0.655, 18.076], [8.732, 3.217, 16.559], [9.952, 5.742, 18.089], [8.252, 4.14, 14.486], [2.105, 9.863, 13.954], [3.392, 4.849, 12.185], [9.384, 1.497, 16.581], [6.292, 9.524, 15.373], [4.702, 4.202, 18.276], [6.131, 7.104, 15.629], [1.053, 7.939, 19.859], [1.028, 9.393, 18.146], [9.238, 5.473, 13.197], [4.67, 3.729, 14.721], [8.149, 5.794, 16.212], [6.549, 2.53, 14.82], [0.225, 3.586, 14.18], [2.625, 5.418, 18.188], [9.598, 3.352, 19.094], [2.754, 4.878, 13.971], [4.115, 7.86, 15.426], [2.615, 6.697, 16.007], [8.636, 8.401, 15.179]]}, "run_times": ["melt and quench of 2 cells with the learned potential PET-MAD, 64 runs (167 atoms): 2,063 to 5,001 s each on 4 vCPUs (AMD EPYC, Intel Xeon).", "r²SCAN relaxation, 128 runs (167 atoms): 434 to 13,799 s each on 16 vCPUs (AMD EPYC, Intel Xeon).", "HSE06 single point, 4 runs (167 atoms): 563 to 1,136 s each on 16 vCPUs (AMD EPYC, Intel Xeon)."]}